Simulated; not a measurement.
{"material": "amorphous Sm₀.₆Hf₀.₄O₁.₇ on 4H-SiC", "family": "amorphous insulators on GaN and silicon carbide", "design": {"channel": "4H-SiC", "host": "Sm", "guest": "Hf", "share": 0.4, "nitrogen": 0}, "what": "one periodic stack of amorphous Sm₀.₆Hf₀.₄O₁.₇ and 4H-SiC(0001), with two interfaces", "formula": "Hf13Sm20C120H24O68Si120", "method": "Quenched from the melt with the learned potential PET-MAD, and partly relaxed in r²SCAN (our DFT code) with the channel's inner planes held. The barriers use this stack's line-up, HSE06 edges for the channel, and dielectric-dependent PBE0 edges for the vibrating glass. The channel is two mirrored halves, whose backs are capped with hydrogen and face each other across a gap.", "check_against_measurements": {"summary": "Barriers for holes were compared with 18 photoemission values from three groups, mostly of simple oxides on GaN. A change of insulator within one group's values was 0.63 eV off, against 1.03 eV for predicting no change, but among the metal oxides alone it was hardly better than predicting no change. Barriers for electrons failed the same check (1.6 eV off, no better than no change), and oxynitrides, the interface's own dipole and the other properties are unchecked.", "properties": {"barrier for holes": {"bar": "missed, with an error in a change of 0.63 eV, where 0.5 was allowed and predicting no change gives 1.03", "least_change_taken_as_resolved": "0.65 eV"}}, "failed": {"barrier for electrons": "an error in a change of 1.63 eV, against a bar of 0.50 and 1.60 for predicting no change"}}, "known_limit": "Against 12 measured cases on GaN and SiC, ten of this method's conduction edges were within about 0.8 eV, as often high as low. MgO's was about 3 eV too low, and that of an oxide of Al and Ti 1.5 eV too high. So a change in the barrier for electrons between insulators was no better than predicting none. Where our DFT code holds a lanthanide's 4f shell in the core, it uses pslibrary's PAW files with an added f projector. That projector was set by agreement with VASP, so a repeat in VASP isn't wholly independent.", "caveats": ["The learned potential treated Sm as Y. DFT has Sm with its 4f shell in the core, so the edges leave out any 4f levels.", "By our own rule, a cell is partly crystallised if its cations' strongest Bragg peak is over half a perfect crystal's. Glassy ones have 0.15 to 0.4 of it, and some lie between.", "The hybrid's gaps of these glasses can miss those of real films by about 2 eV either way. Silica's is 9.9 eV against a measured 8.9 (Afanas'ev and Stesmans, 2000), and MgO's barriers on GaN are 2.3 eV for holes and 0.1 for electrons, against a measured 1.2 and 2.8 (Supardan and colleagues, 2019)."], "quench_ps": 13.8, "partly_crystallised": false, "strongest_bragg_peak_of_the_cations": 0.255, "barriers_ev": {"electrons": 0.293, "holes": 2.432}, "r2scan_gap_at_one_k_point_ev": 2.171, "largest_force_left_ev_angstrom": 0.078, "structure_from_learned_potential": {"lattice_angstrom": [[9.228, 5.328, 0.0], [-9.228, 5.328, 0.0], [0.0, 0.0, 44.654]], "sites_fractional": [["Si", 0.0011, 0.5059, 0.6139], ["Si", 0.1641, 0.8348, 0.6135], ["Si", 0.0003, 0.0051, 0.615], ["Si", 0.1681, 0.3354, 0.6152], ["Si", 0.3342, 0.6741, 0.6155], ["Si", 0.3324, 0.1644, 0.6138], ["Si", 0.5029, 0.5001, 0.6155], ["Si", 0.6675, 0.8342, 0.6153], ["Si", 0.4985, 0.0, 0.6137], ["Si", 0.6644, 0.3306, 0.611], ["Si", 0.8332, 0.6666, 0.6121], ["Si", 0.8274, 0.1668, 0.6152], ["C", 0.168, 0.6701, 0.5997], ["C", 0.3323, 0.9989, 0.5995], ["C", 0.1673, 0.1695, 0.6001], ["C", 0.3355, 0.5042, 0.6021], ["C", 0.501, 0.8351, 0.6002], ["C", 0.498, 0.3339, 0.5995], ["C", 0.6657, 0.6665, 0.6], ["C", 0.8324, 0.0027, 0.6009], ["C", 0.664, 0.1641, 0.5989], ["C", 0.8327, 0.4997, 0.5987], ["C", 0.999, 0.8363, 0.5997], ["C", 0.9989, 0.334, 0.6014], ["Si", 0.1673, 0.6674, 0.5575], ["Si", 0.3331, 0.9996, 0.5573], ["Si", 0.1665, 0.1672, 0.5578], ["Si", 0.3339, 0.5009, 0.5584], ["Si", 0.5001, 0.8335, 0.5578], ["Si", 0.4992, 0.3338, 0.5573], ["Si", 0.6659, 0.6664, 0.5576], ["Si", 0.8331, 0.0006, 0.5581], ["Si", 0.6662, 0.1655, 0.557], ["Si", 0.8335, 0.5001, 0.5569], ["Si", 1.0, 0.8342, 0.5574], ["Si", 0.9997, 0.333, 0.5582], ["C", 0.1667, 0.5, 0.5433], ["C", 0.3333, 0.8333, 0.5433], ["C", 0.1667, 1.0, 0.5433], ["C", 0.3333, 0.3333, 0.5433], ["C", 0.5, 0.6667, 0.5433], ["C", 0.5, 0.1667, 0.5433], ["C", 0.6667, 0.5, 0.5433], ["C", 0.8333, 0.8333, 0.5433], ["C", 0.6667, 1.0, 0.5433], ["C", 0.8333, 0.3333, 0.5433], ["C", 0.0, 0.6667, 0.5433], ["C", 0.0, 0.1667, 0.5433], ["Si", 0.1667, 0.5, 0.5009], ["Si", 0.3333, 0.8333, 0.5009], ["Si", 0.1667, 1.0, 0.5009], ["Si", 0.3333, 0.3333, 0.5009], ["Si", 0.5, 0.6667, 0.5009], ["Si", 0.5, 0.1667, 0.5009], ["Si", 0.6667, 0.5, 0.5009], ["Si", 0.8333, 0.8333, 0.5009], ["Si", 0.6667, 1.0, 0.5009], ["Si", 0.8333, 0.3333, 0.5009], ["Si", 0.0, 0.6667, 0.5009], ["Si", 0.0, 0.1667, 0.5009], ["C", 0.1667, 0.6667, 0.4868], ["C", 0.3333, 0.0, 0.4868], ["C", 0.1667, 0.1667, 0.4868], ["C", 0.3333, 0.5, 0.4868], ["C", 0.5, 0.8333, 0.4868], ["C", 0.5, 0.3333, 0.4868], ["C", 0.6667, 0.6667, 0.4868], ["C", 0.8333, 0.0, 0.4868], ["C", 0.6667, 0.1667, 0.4868], ["C", 0.8333, 0.5, 0.4868], ["C", 0.0, 0.8333, 0.4868], ["C", 0.0, 0.3333, 0.4868], ["Si", 0.1667, 0.6667, 0.4445], ["Si", 0.3333, 0.0, 0.4445], ["Si", 0.1667, 0.1667, 0.4445], ["Si", 0.3333, 0.5, 0.4445], ["Si", 0.5, 0.8333, 0.4445], ["Si", 0.5, 0.3333, 0.4445], ["Si", 0.6667, 0.6667, 0.4445], ["Si", 0.8333, 0.0, 0.4445], ["Si", 0.6667, 0.1667, 0.4445], ["Si", 0.8333, 0.5, 0.4445], ["Si", 0.0, 0.8333, 0.4445], ["Si", 0.0, 0.3333, 0.4445], ["C", 1.0, 0.5, 0.4306], ["C", 0.1667, 0.8333, 0.4306], ["C", 0.0, 0.0, 0.4306], ["C", 0.1667, 0.3333, 0.4306], ["C", 0.3333, 0.6667, 0.4306], ["C", 0.3333, 0.1667, 0.4306], ["C", 0.5, 0.5, 0.4306], ["C", 0.6667, 0.8333, 0.4306], ["C", 0.5, 1.0, 0.4306], ["C", 0.6667, 0.3333, 0.4306], ["C", 0.8333, 0.6667, 0.4306], ["C", 0.8333, 0.1667, 0.4306], ["Si", 1.0, 0.5, 0.3882], ["Si", 0.1667, 0.8333, 0.3882], ["Si", 0.0, 0.0, 0.3882], ["Si", 0.1667, 0.3333, 0.3882], ["Si", 0.3333, 0.6667, 0.3882], ["Si", 0.3333, 0.1667, 0.3882], ["Si", 0.5, 0.5, 0.3882], ["Si", 0.6667, 0.8333, 0.3882], ["Si", 0.5, 1.0, 0.3882], ["Si", 0.6667, 0.3333, 0.3882], ["Si", 0.8333, 0.6667, 0.3882], ["Si", 0.8333, 0.1667, 0.3882], ["C", 0.1667, 0.6667, 0.374], ["C", 0.3333, 0.0, 0.374], ["C", 0.1667, 0.1667, 0.374], ["C", 0.3333, 0.5, 0.374], ["C", 0.5, 0.8333, 0.374], ["C", 0.5, 0.3333, 0.374], ["C", 0.6667, 0.6667, 0.374], ["C", 0.8333, 0.0, 0.374], ["C", 0.6667, 0.1667, 0.374], ["C", 0.8333, 0.5, 0.374], ["C", 0.0, 0.8333, 0.374], ["C", 0.0, 0.3333, 0.374], ["H", 0.1667, 0.6667, 0.3501], ["H", 0.3333, 0.0, 0.3501], ["H", 0.1667, 0.1667, 0.3501], ["H", 0.3333, 0.5, 0.3501], ["H", 0.5, 0.8333, 0.3501], ["H", 0.5, 0.3333, 0.3501], ["H", 0.6667, 0.6667, 0.3501], ["H", 0.8333, 0.0, 0.3501], ["H", 0.6667, 0.1667, 0.3501], ["H", 0.8333, 0.5, 0.3501], ["H", 0.0, 0.8333, 0.3501], ["H", 0.0, 0.3333, 0.3501], ["Si", 0.0043, 0.503, 0.9997], ["Si", 0.165, 0.8336, 0.999], ["Si", 0.0025, 0.0015, 0.9984], ["Si", 0.1679, 0.3334, 0.9995], ["Si", 0.3342, 0.6661, 0.002], ["Si", 0.3326, 0.1685, 0.0009], ["Si", 0.4983, 0.4998, 0.0027], ["Si", 0.6642, 0.8327, 0.9998], ["Si", 0.4986, 0.9992, 0.9994], ["Si", 0.6691, 0.3348, 0.0006], ["Si", 0.8306, 0.6661, 0.0002], ["Si", 0.8338, 0.169, 0.9983], ["C", 0.1675, 0.6686, 0.0142], ["C", 0.333, 0.0004, 0.0135], ["C", 0.1654, 0.1666, 0.014], ["C", 0.3307, 0.4981, 0.0153], ["C", 0.5006, 0.8351, 0.0145], ["C", 0.5014, 0.3329, 0.0147], ["C", 0.6665, 0.6685, 0.0147], ["C", 0.8342, 0.0013, 0.0122], ["C", 0.6666, 0.1658, 0.0134], ["C", 0.8357, 0.5016, 0.0138], ["C", 0.9983, 0.8341, 0.0134], ["C", 0.0005, 0.3336, 0.0132], ["Si", 0.1664, 0.667, 0.0564], ["Si", 0.3333, 0.9998, 0.0561], ["Si", 0.166, 0.1664, 0.0563], ["Si", 0.3322, 0.4992, 0.057], ["Si", 0.5004, 0.8341, 0.0566], ["Si", 0.5003, 0.3329, 0.0568], ["Si", 0.6671, 0.6676, 0.0567], ["Si", 0.8338, 0.0004, 0.0556], ["Si", 0.6667, 0.1662, 0.0561], ["Si", 0.834, 0.5004, 0.0563], ["Si", 0.9997, 0.8338, 0.056], ["Si", 1.0, 0.3332, 0.056], ["C", 0.1667, 0.5, 0.0704], ["C", 0.3333, 0.8333, 0.0704], ["C", 0.1667, 1.0, 0.0704], ["C", 0.3333, 0.3333, 0.0704], ["C", 0.5, 0.6667, 0.0704], ["C", 0.5, 0.1667, 0.0704], ["C", 0.6667, 0.5, 0.0704], ["C", 0.8333, 0.8333, 0.0704], ["C", 0.6667, 1.0, 0.0704], ["C", 0.8333, 0.3333, 0.0704], ["C", 0.0, 0.6667, 0.0704], ["C", 0.0, 0.1667, 0.0704], ["Si", 0.1667, 0.5, 0.1128], ["Si", 0.3333, 0.8333, 0.1128], ["Si", 0.1667, 1.0, 0.1128], ["Si", 0.3333, 0.3333, 0.1128], ["Si", 0.5, 0.6667, 0.1128], ["Si", 0.5, 0.1667, 0.1128], ["Si", 0.6667, 0.5, 0.1128], ["Si", 0.8333, 0.8333, 0.1128], ["Si", 0.6667, 1.0, 0.1128], ["Si", 0.8333, 0.3333, 0.1128], ["Si", 0.0, 0.6667, 0.1128], ["Si", 0.0, 0.1667, 0.1128], ["C", 0.1667, 0.6667, 0.1269], ["C", 0.3333, 0.0, 0.1269], ["C", 0.1667, 0.1667, 0.1269], ["C", 0.3333, 0.5, 0.1269], ["C", 0.5, 0.8333, 0.1269], ["C", 0.5, 0.3333, 0.1269], ["C", 0.6667, 0.6667, 0.1269], ["C", 0.8333, 0.0, 0.1269], ["C", 0.6667, 0.1667, 0.1269], ["C", 0.8333, 0.5, 0.1269], ["C", 0.0, 0.8333, 0.1269], ["C", 0.0, 0.3333, 0.1269], ["Si", 0.1667, 0.6667, 0.1692], ["Si", 0.3333, 0.0, 0.1692], ["Si", 0.1667, 0.1667, 0.1692], ["Si", 0.3333, 0.5, 0.1692], ["Si", 0.5, 0.8333, 0.1692], ["Si", 0.5, 0.3333, 0.1692], ["Si", 0.6667, 0.6667, 0.1692], ["Si", 0.8333, 0.0, 0.1692], ["Si", 0.6667, 0.1667, 0.1692], ["Si", 0.8333, 0.5, 0.1692], ["Si", 0.0, 0.8333, 0.1692], ["Si", 0.0, 0.3333, 0.1692], ["C", 1.0, 0.5, 0.1831], ["C", 0.1667, 0.8333, 0.1831], ["C", 0.0, 0.0, 0.1831], ["C", 0.1667, 0.3333, 0.1831], ["C", 0.3333, 0.6667, 0.1831], ["C", 0.3333, 0.1667, 0.1831], ["C", 0.5, 0.5, 0.1831], ["C", 0.6667, 0.8333, 0.1831], ["C", 0.5, 1.0, 0.1831], ["C", 0.6667, 0.3333, 0.1831], ["C", 0.8333, 0.6667, 0.1831], ["C", 0.8333, 0.1667, 0.1831], ["Si", 1.0, 0.5, 0.2255], ["Si", 0.1667, 0.8333, 0.2255], ["Si", 0.0, 0.0, 0.2255], ["Si", 0.1667, 0.3333, 0.2255], ["Si", 0.3333, 0.6667, 0.2255], ["Si", 0.3333, 0.1667, 0.2255], ["Si", 0.5, 0.5, 0.2255], ["Si", 0.6667, 0.8333, 0.2255], ["Si", 0.5, 1.0, 0.2255], ["Si", 0.6667, 0.3333, 0.2255], ["Si", 0.8333, 0.6667, 0.2255], ["Si", 0.8333, 0.1667, 0.2255], ["C", 0.1667, 0.6667, 0.2397], ["C", 0.3333, 0.0, 0.2397], ["C", 0.1667, 0.1667, 0.2397], ["C", 0.3333, 0.5, 0.2397], ["C", 0.5, 0.8333, 0.2397], ["C", 0.5, 0.3333, 0.2397], ["C", 0.6667, 0.6667, 0.2397], ["C", 0.8333, 0.0, 0.2397], ["C", 0.6667, 0.1667, 0.2397], ["C", 0.8333, 0.5, 0.2397], ["C", 0.0, 0.8333, 0.2397], ["C", 0.0, 0.3333, 0.2397], ["H", 0.1667, 0.6667, 0.2636], ["H", 0.3333, 0.0, 0.2636], ["H", 0.1667, 0.1667, 0.2636], ["H", 0.3333, 0.5, 0.2636], ["H", 0.5, 0.8333, 0.2636], ["H", 0.5, 0.3333, 0.2636], ["H", 0.6667, 0.6667, 0.2636], ["H", 0.8333, 0.0, 0.2636], ["H", 0.6667, 0.1667, 0.2636], ["H", 0.8333, 0.5, 0.2636], ["H", 0.0, 0.8333, 0.2636], ["H", 0.0, 0.3333, 0.2636], ["Sm", 0.4951, 0.1811, 0.933], ["O", 0.2738, 0.3827, 0.8433], ["O", 0.4548, 0.3185, 0.7924], ["Sm", 0.4163, 0.3244, 0.8729], ["O", 0.0479, 0.141, 0.8347], ["Sm", 0.6566, 0.0824, 0.8629], ["Hf", 0.629, 0.586, 0.9334], ["O", 0.4159, 0.4882, 0.7183], ["O", 0.6787, 0.3334, 0.9638], ["O", 0.014, 0.1079, 0.9022], ["O", 0.0858, 0.1, 0.7768], ["O", 0.3471, 0.0358, 0.7714], ["O", 0.5107, 0.4944, 0.6536], ["Sm", 0.9773, 0.8421, 0.6803], ["O", 0.887, 0.5398, 0.909], ["O", 0.4629, 0.0244, 0.7062], ["Sm", 0.9296, 0.1272, 0.7396], ["O", 0.1637, 0.8664, 0.7104], ["Hf", 0.4665, 0.8197, 0.9339], ["O", 0.3407, 0.6979, 0.6526], ["Hf", 0.8477, 0.3575, 0.9334], ["O", 0.0786, 0.345, 0.7218], ["O", 0.1086, 0.5754, 0.7777], ["O", 0.7416, 0.113, 0.7154], ["O", 0.0106, 0.5014, 0.9627], ["Hf", 0.9461, 0.6105, 0.7811], ["O", 0.1523, 0.83, 0.9631], ["O", 0.879, 0.5692, 0.8225], ["O", 0.3059, 0.1293, 0.9057], ["O", 0.0959, 0.4881, 0.8543], ["Sm", 0.3203, 0.2932, 0.6812], ["Sm", 0.2573, 0.5402, 0.7434], ["O", 0.631, 0.8029, 0.7219], ["O", 0.6874, 0.2264, 0.9045], ["O", 0.6117, 0.2798, 0.84], ["O", 0.8098, 0.174, 0.6525], ["O", 0.8342, 0.1757, 0.961], ["O", 0.3509, 0.7337, 0.7108], ["Sm", 0.2129, 0.5149, 0.9279], ["Hf", 0.0703, 0.2836, 0.869], ["O", 0.4971, 0.5002, 0.9669], ["Sm", 0.6463, 0.5072, 0.8144], ["O", 0.2731, 0.1837, 0.7265], ["Hf", 0.185, 0.1835, 0.9311], ["Sm", 0.9935, 0.7517, 0.9291], ["O", 0.3282, 0.1748, 0.9643], ["O", 0.5972, 0.5392, 0.8587], ["O", 0.9965, 0.8139, 0.7752], ["Sm", 0.5396, 0.922, 0.7386], ["O", 0.0064, 0.5202, 0.6499], ["Sm", 0.9091, 0.9507, 0.8089], ["Hf", 0.169, 0.9914, 0.7457], ["O", 0.664, 0.8246, 0.6514], ["Sm", 0.5113, 0.6789, 0.683], ["O", 0.9998, 0.3587, 0.9078], ["Hf", 0.6421, 0.1701, 0.683], ["Hf", 0.5803, 0.8407, 0.8063], ["Sm", 0.7683, 0.7539, 0.7468], ["Sm", 0.6165, 0.74, 0.8729], ["Hf", 0.3159, 0.8572, 0.6808], ["O", 0.6548, 0.8308, 0.9628], ["O", 0.5312, 0.9992, 0.8192], ["O", 0.5479, 0.318, 0.6993], ["O", 0.6259, 0.9346, 0.9024], ["O", 0.0118, 0.0111, 0.9606], ["O", 0.4882, 0.6458, 0.9159], ["O", 0.1604, 0.8362, 0.6507], ["O", 0.3411, 0.665, 0.9658], ["O", 0.2514, 0.3551, 0.9022], ["Sm", 0.8259, 0.9901, 0.9303], ["O", 0.9634, 0.9505, 0.725], ["O", 0.6594, 0.3195, 0.6474], ["O", 0.7611, 0.979, 0.7753], ["O", 0.3029, 0.1305, 0.8349], ["O", 0.1725, 0.3388, 0.6526], ["O", 0.7395, 0.5221, 0.7652], ["O", 0.8143, 0.3807, 0.696], ["O", 0.1744, 0.3318, 0.9624], ["Sm", 0.249, 0.5637, 0.8181], ["O", 0.2587, 0.4187, 0.7837], ["O", 0.7353, 0.9282, 0.842], ["O", 0.795, 0.7732, 0.911], ["O", 0.8349, 0.658, 0.6489], ["O", 0.494, 0.9933, 0.9618], ["O", 0.2854, 0.742, 0.9132], ["O", 0.6969, 0.7266, 0.7991], ["O", 0.4268, 0.7447, 0.7754], ["O", 0.5546, 0.3994, 0.9138], ["Hf", 0.2288, 0.2457, 0.8073], ["O", 0.4531, 0.7113, 0.8389], ["Sm", 0.9936, 0.3539, 0.6772], ["Sm", 0.8746, 0.4411, 0.8631], ["Sm", 0.4868, 0.3584, 0.7426], ["O", 0.3331, 0.157, 0.6499], ["O", 0.817, 0.6586, 0.9631], ["O", 0.7814, 0.652, 0.706], ["Hf", 0.4527, 0.1327, 0.8101], ["Hf", 0.7237, 0.4858, 0.6784], ["O", 0.4955, 0.0025, 0.6513], ["O", 0.0037, 0.0087, 0.6513], ["O", 0.8676, 0.2365, 0.8557]]}, "structure_after_r2scan": {"lattice_angstrom": [[9.228, 5.328, 0.0], [-9.228, 5.328, 0.0], [0.0, 0.0, 44.654]], "sites_fractional": [["Si", 0.0026, 0.5066, 0.6131], ["Si", 0.1648, 0.8341, 0.6124], ["Si", 0.0025, 0.0078, 0.6145], ["Si", 0.1669, 0.3356, 0.6138], ["Si", 0.3352, 0.6727, 0.6147], ["Si", 0.3334, 0.164, 0.6129], ["Si", 0.5018, 0.4981, 0.6145], ["Si", 0.6706, 0.8339, 0.6144], ["Si", 0.4983, 0.9984, 0.6129], ["Si", 0.6645, 0.3295, 0.6099], ["Si", 0.8318, 0.6631, 0.611], ["Si", 0.8258, 0.165, 0.6145], ["C", 0.1693, 0.67, 0.599], ["C", 0.3325, 0.9982, 0.5988], ["C", 0.1685, 0.17, 0.5995], ["C", 0.3354, 0.5034, 0.6013], ["C", 0.5028, 0.8343, 0.5999], ["C", 0.4985, 0.3331, 0.5987], ["C", 0.6654, 0.6651, 0.5994], ["C", 0.834, 0.0029, 0.6004], ["C", 0.6634, 0.1629, 0.5983], ["C", 0.8333, 0.4982, 0.598], ["C", 0.9984, 0.8357, 0.5999], ["C", 0.9975, 0.3333, 0.6008], ["Si", 0.1676, 0.6673, 0.5572], ["Si", 0.3333, 0.9994, 0.557], ["Si", 0.1667, 0.1672, 0.5575], ["Si", 0.3341, 0.5009, 0.558], ["Si", 0.5005, 0.8334, 0.5576], ["Si", 0.4992, 0.3336, 0.5569], ["Si", 0.6657, 0.666, 0.5573], ["Si", 0.8335, 0.0008, 0.5579], ["Si", 0.666, 0.1651, 0.5567], ["Si", 0.8336, 0.4996, 0.5565], ["Si", 0.9997, 0.8342, 0.5574], ["Si", 0.9991, 0.3327, 0.5579], ["C", 0.1667, 0.5, 0.5433], ["C", 0.3333, 0.8333, 0.5433], ["C", 0.1667, 1.0, 0.5433], ["C", 0.3333, 0.3333, 0.5433], ["C", 0.5, 0.6667, 0.5433], ["C", 0.5, 0.1667, 0.5433], ["C", 0.6667, 0.5, 0.5433], ["C", 0.8333, 0.8333, 0.5433], ["C", 0.6667, 1.0, 0.5433], ["C", 0.8333, 0.3333, 0.5433], ["C", 0.0, 0.6667, 0.5433], ["C", 0.0, 0.1667, 0.5433], ["Si", 0.1667, 0.5, 0.5009], ["Si", 0.3333, 0.8333, 0.5009], ["Si", 0.1667, 1.0, 0.5009], ["Si", 0.3333, 0.3333, 0.5009], ["Si", 0.5, 0.6667, 0.5009], ["Si", 0.5, 0.1667, 0.5009], ["Si", 0.6667, 0.5, 0.5009], ["Si", 0.8333, 0.8333, 0.5009], ["Si", 0.6667, 1.0, 0.5009], ["Si", 0.8333, 0.3333, 0.5009], ["Si", 0.0, 0.6667, 0.5009], ["Si", 0.0, 0.1667, 0.5009], ["C", 0.1667, 0.6667, 0.4868], ["C", 0.3333, 0.0, 0.4868], ["C", 0.1667, 0.1667, 0.4868], ["C", 0.3333, 0.5, 0.4868], ["C", 0.5, 0.8333, 0.4868], ["C", 0.5, 0.3333, 0.4868], ["C", 0.6667, 0.6667, 0.4868], ["C", 0.8333, 0.0, 0.4868], ["C", 0.6667, 0.1667, 0.4868], ["C", 0.8333, 0.5, 0.4868], ["C", 0.0, 0.8333, 0.4868], ["C", 0.0, 0.3333, 0.4868], ["Si", 0.1667, 0.6667, 0.4445], ["Si", 0.3333, 0.0, 0.4445], ["Si", 0.1667, 0.1667, 0.4445], ["Si", 0.3333, 0.5, 0.4445], ["Si", 0.5, 0.8333, 0.4445], ["Si", 0.5, 0.3333, 0.4445], ["Si", 0.6667, 0.6667, 0.4445], ["Si", 0.8333, 0.0, 0.4445], ["Si", 0.6667, 0.1667, 0.4445], ["Si", 0.8333, 0.5, 0.4445], ["Si", 0.0, 0.8333, 0.4445], ["Si", 0.0, 0.3333, 0.4445], ["C", 1.0, 0.5, 0.4306], ["C", 0.1667, 0.8333, 0.4306], ["C", 0.0, 0.0, 0.4306], ["C", 0.1667, 0.3333, 0.4306], ["C", 0.3333, 0.6667, 0.4306], ["C", 0.3333, 0.1667, 0.4306], ["C", 0.5, 0.5, 0.4306], ["C", 0.6667, 0.8333, 0.4306], ["C", 0.5, 1.0, 0.4306], ["C", 0.6667, 0.3333, 0.4306], ["C", 0.8333, 0.6667, 0.4306], ["C", 0.8333, 0.1667, 0.4306], ["Si", 1.0, 0.5, 0.3882], ["Si", 0.1667, 0.8333, 0.3882], ["Si", 0.0, 0.0, 0.3882], ["Si", 0.1667, 0.3333, 0.3882], ["Si", 0.3333, 0.6667, 0.3882], ["Si", 0.3333, 0.1667, 0.3882], ["Si", 0.5, 0.5, 0.3882], ["Si", 0.6667, 0.8333, 0.3882], ["Si", 0.5, 1.0, 0.3882], ["Si", 0.6667, 0.3333, 0.3882], ["Si", 0.8333, 0.6667, 0.3882], ["Si", 0.8333, 0.1667, 0.3882], ["C", 0.1667, 0.6667, 0.374], ["C", 0.3333, 0.0, 0.374], ["C", 0.1667, 0.1667, 0.374], ["C", 0.3333, 0.5, 0.374], ["C", 0.5, 0.8333, 0.374], ["C", 0.5, 0.3333, 0.374], ["C", 0.6667, 0.6667, 0.374], ["C", 0.8333, 0.0, 0.374], ["C", 0.6667, 0.1667, 0.374], ["C", 0.8333, 0.5, 0.374], ["C", 0.0, 0.8333, 0.374], ["C", 0.0, 0.3333, 0.374], ["H", 0.1667, 0.6667, 0.3501], ["H", 0.3333, 0.0, 0.3501], ["H", 0.1667, 0.1667, 0.3501], ["H", 0.3333, 0.5, 0.3501], ["H", 0.5, 0.8333, 0.3501], ["H", 0.5, 0.3333, 0.3501], ["H", 0.6667, 0.6667, 0.3501], ["H", 0.8333, 0.0, 0.3501], ["H", 0.6667, 0.1667, 0.3501], ["H", 0.8333, 0.5, 0.3501], ["H", 0.0, 0.8333, 0.3501], ["H", 0.0, 0.3333, 0.3501], ["Si", 0.0042, 0.5007, 0.0005], ["Si", 0.1666, 0.8332, 0.9998], ["Si", 0.0031, 0.0007, 0.9987], ["Si", 0.1672, 0.3323, 0.9996], ["Si", 0.3324, 0.6637, 0.0017], ["Si", 0.3328, 0.1679, 0.0014], ["Si", 0.497, 0.4983, 0.0032], ["Si", 0.6641, 0.8299, 0.9997], ["Si", 0.4989, 0.9965, 0.0005], ["Si", 0.6685, 0.3332, 0.0015], ["Si", 0.8316, 0.6644, 0.0004], ["Si", 0.8321, 0.1679, 0.9998], ["C", 0.1674, 0.6673, 0.0145], ["C", 0.3339, 0.0001, 0.0139], ["C", 0.1656, 0.1658, 0.0142], ["C", 0.3298, 0.4972, 0.0155], ["C", 0.5001, 0.8318, 0.0144], ["C", 0.5012, 0.3322, 0.015], ["C", 0.667, 0.6666, 0.0148], ["C", 0.8337, 0.9995, 0.0122], ["C", 0.6652, 0.1643, 0.0143], ["C", 0.8358, 0.5002, 0.0141], ["C", 0.9987, 0.833, 0.0134], ["C", 0.0003, 0.332, 0.0139], ["Si", 0.1665, 0.6667, 0.0565], ["Si", 0.3334, 0.9999, 0.0563], ["Si", 0.166, 0.1663, 0.0564], ["Si", 0.3319, 0.4991, 0.057], ["Si", 0.5001, 0.8331, 0.0566], ["Si", 0.5003, 0.3327, 0.0569], ["Si", 0.6671, 0.6673, 0.0567], ["Si", 0.8336, 0.9999, 0.0557], ["Si", 0.6662, 0.166, 0.0565], ["Si", 0.834, 0.5002, 0.0565], ["Si", 0.9996, 0.8335, 0.056], ["Si", 0.0002, 0.333, 0.0562], ["C", 0.1667, 0.5, 0.0704], ["C", 0.3333, 0.8333, 0.0704], ["C", 0.1667, 1.0, 0.0704], ["C", 0.3333, 0.3333, 0.0704], ["C", 0.5, 0.6667, 0.0704], ["C", 0.5, 0.1667, 0.0704], ["C", 0.6667, 0.5, 0.0704], ["C", 0.8333, 0.8333, 0.0704], ["C", 0.6667, 1.0, 0.0704], ["C", 0.8333, 0.3333, 0.0704], ["C", 0.0, 0.6667, 0.0704], ["C", 0.0, 0.1667, 0.0704], ["Si", 0.1667, 0.5, 0.1128], ["Si", 0.3333, 0.8333, 0.1128], ["Si", 0.1667, 1.0, 0.1128], ["Si", 0.3333, 0.3333, 0.1128], ["Si", 0.5, 0.6667, 0.1128], ["Si", 0.5, 0.1667, 0.1128], ["Si", 0.6667, 0.5, 0.1128], ["Si", 0.8333, 0.8333, 0.1128], ["Si", 0.6667, 1.0, 0.1128], ["Si", 0.8333, 0.3333, 0.1128], ["Si", 0.0, 0.6667, 0.1128], ["Si", 0.0, 0.1667, 0.1128], ["C", 0.1667, 0.6667, 0.1269], ["C", 0.3333, 0.0, 0.1269], ["C", 0.1667, 0.1667, 0.1269], ["C", 0.3333, 0.5, 0.1269], ["C", 0.5, 0.8333, 0.1269], ["C", 0.5, 0.3333, 0.1269], ["C", 0.6667, 0.6667, 0.1269], ["C", 0.8333, 0.0, 0.1269], ["C", 0.6667, 0.1667, 0.1269], ["C", 0.8333, 0.5, 0.1269], ["C", 0.0, 0.8333, 0.1269], ["C", 0.0, 0.3333, 0.1269], ["Si", 0.1667, 0.6667, 0.1692], ["Si", 0.3333, 0.0, 0.1692], ["Si", 0.1667, 0.1667, 0.1692], ["Si", 0.3333, 0.5, 0.1692], ["Si", 0.5, 0.8333, 0.1692], ["Si", 0.5, 0.3333, 0.1692], ["Si", 0.6667, 0.6667, 0.1692], ["Si", 0.8333, 0.0, 0.1692], ["Si", 0.6667, 0.1667, 0.1692], ["Si", 0.8333, 0.5, 0.1692], ["Si", 0.0, 0.8333, 0.1692], ["Si", 0.0, 0.3333, 0.1692], ["C", 1.0, 0.5, 0.1831], ["C", 0.1667, 0.8333, 0.1831], ["C", 0.0, 0.0, 0.1831], ["C", 0.1667, 0.3333, 0.1831], ["C", 0.3333, 0.6667, 0.1831], ["C", 0.3333, 0.1667, 0.1831], ["C", 0.5, 0.5, 0.1831], ["C", 0.6667, 0.8333, 0.1831], ["C", 0.5, 1.0, 0.1831], ["C", 0.6667, 0.3333, 0.1831], ["C", 0.8333, 0.6667, 0.1831], ["C", 0.8333, 0.1667, 0.1831], ["Si", 1.0, 0.5, 0.2255], ["Si", 0.1667, 0.8333, 0.2255], ["Si", 0.0, 0.0, 0.2255], ["Si", 0.1667, 0.3333, 0.2255], ["Si", 0.3333, 0.6667, 0.2255], ["Si", 0.3333, 0.1667, 0.2255], ["Si", 0.5, 0.5, 0.2255], ["Si", 0.6667, 0.8333, 0.2255], ["Si", 0.5, 1.0, 0.2255], ["Si", 0.6667, 0.3333, 0.2255], ["Si", 0.8333, 0.6667, 0.2255], ["Si", 0.8333, 0.1667, 0.2255], ["C", 0.1667, 0.6667, 0.2397], ["C", 0.3333, 0.0, 0.2397], ["C", 0.1667, 0.1667, 0.2397], ["C", 0.3333, 0.5, 0.2397], ["C", 0.5, 0.8333, 0.2397], ["C", 0.5, 0.3333, 0.2397], ["C", 0.6667, 0.6667, 0.2397], ["C", 0.8333, 0.0, 0.2397], ["C", 0.6667, 0.1667, 0.2397], ["C", 0.8333, 0.5, 0.2397], ["C", 0.0, 0.8333, 0.2397], ["C", 0.0, 0.3333, 0.2397], ["H", 0.1667, 0.6667, 0.2636], ["H", 0.3333, 0.0, 0.2636], ["H", 0.1667, 0.1667, 0.2636], ["H", 0.3333, 0.5, 0.2636], ["H", 0.5, 0.8333, 0.2636], ["H", 0.5, 0.3333, 0.2636], ["H", 0.6667, 0.6667, 0.2636], ["H", 0.8333, 0.0, 0.2636], ["H", 0.6667, 0.1667, 0.2636], ["H", 0.8333, 0.5, 0.2636], ["H", 0.0, 0.8333, 0.2636], ["H", 0.0, 0.3333, 0.2636], ["Sm", 0.4952, 0.1672, 0.9337], ["O", 0.2778, 0.3629, 0.8436], ["O", 0.4315, 0.2795, 0.7933], ["Sm", 0.4287, 0.3244, 0.8754], ["O", 0.0351, 0.1444, 0.8324], ["Sm", 0.6459, 0.0762, 0.8609], ["Hf", 0.6301, 0.5958, 0.9363], ["O", 0.4262, 0.4822, 0.7203], ["O", 0.6785, 0.331, 0.9646], ["O", 0.0251, 0.0906, 0.9007], ["O", 0.0785, 0.0833, 0.7752], ["O", 0.3508, 0.0137, 0.7661], ["O", 0.5088, 0.4891, 0.6524], ["Sm", 0.9682, 0.8355, 0.6781], ["O", 0.9268, 0.5464, 0.9112], ["O", 0.4471, 0.0171, 0.7039], ["Sm", 0.9123, 0.1058, 0.7384], ["O", 0.1524, 0.8439, 0.7094], ["Hf", 0.4636, 0.8153, 0.9343], ["O", 0.343, 0.6949, 0.6518], ["Hf", 0.8463, 0.3544, 0.9358], ["O", 0.0835, 0.3248, 0.7197], ["O", 0.0963, 0.5498, 0.7777], ["O", 0.726, 0.1242, 0.717], ["O", 0.0109, 0.4966, 0.9637], ["Hf", 0.9369, 0.5881, 0.7797], ["O", 0.1626, 0.8349, 0.9639], ["O", 0.875, 0.5482, 0.8213], ["O", 0.3053, 0.1245, 0.9063], ["O", 0.1092, 0.4796, 0.8626], ["Sm", 0.2996, 0.2813, 0.6807], ["Sm", 0.2557, 0.528, 0.743], ["O", 0.6427, 0.8318, 0.7225], ["O", 0.6944, 0.247, 0.9025], ["O", 0.5518, 0.2316, 0.8423], ["O", 0.8028, 0.1677, 0.6517], ["O", 0.8273, 0.176, 0.9628], ["O", 0.3496, 0.729, 0.7107], ["Sm", 0.1965, 0.5156, 0.9252], ["Hf", 0.066, 0.2657, 0.8703], ["O", 0.4908, 0.4977, 0.9676], ["Sm", 0.6327, 0.4785, 0.8139], ["O", 0.258, 0.1603, 0.7255], ["Hf", 0.1882, 0.1847, 0.9325], ["Sm", 0.0088, 0.7704, 0.9282], ["O", 0.3296, 0.1758, 0.9647], ["O", 0.6302, 0.535, 0.8605], ["O", 0.9922, 0.7919, 0.7737], ["Sm", 0.5161, 0.9265, 0.741], ["O", 0.013, 0.5265, 0.6489], ["Sm", 0.92, 0.9281, 0.811], ["Hf", 0.1571, 0.9684, 0.7441], ["O", 0.6788, 0.8277, 0.6504], ["Sm", 0.5258, 0.6851, 0.6838], ["O", 0.9756, 0.3101, 0.9113], ["Hf", 0.6287, 0.1667, 0.682], ["Hf", 0.5832, 0.8281, 0.8059], ["Sm", 0.7509, 0.7384, 0.7473], ["Sm", 0.6251, 0.7337, 0.8734], ["Hf", 0.3103, 0.8456, 0.6789], ["O", 0.6557, 0.823, 0.9625], ["O", 0.5307, 0.9878, 0.8138], ["O", 0.5339, 0.2983, 0.6964], ["O", 0.6207, 0.9393, 0.9031], ["O", 0.0143, 0.0108, 0.9608], ["O", 0.4832, 0.6443, 0.9159], ["O", 0.1611, 0.8361, 0.6495], ["O", 0.3349, 0.6607, 0.9653], ["O", 0.2481, 0.3502, 0.903], ["Sm", 0.8299, 0.0068, 0.93], ["O", 0.9563, 0.9298, 0.7244], ["O", 0.6589, 0.3171, 0.6461], ["O", 0.7658, 0.9592, 0.7776], ["O", 0.2275, 0.0432, 0.8247], ["O", 0.1681, 0.3412, 0.6507], ["O", 0.7315, 0.4945, 0.7644], ["O", 0.8059, 0.3894, 0.6951], ["O", 0.1704, 0.3288, 0.9626], ["Sm", 0.2447, 0.5509, 0.8198], ["O", 0.2593, 0.4058, 0.7842], ["O", 0.7362, 0.9224, 0.8418], ["O", 0.7959, 0.7752, 0.9116], ["O", 0.8279, 0.6457, 0.6476], ["O", 0.4979, 0.9874, 0.9631], ["O", 0.2886, 0.7594, 0.9126], ["O", 0.6854, 0.7016, 0.8002], ["O", 0.4227, 0.7257, 0.7765], ["O", 0.5612, 0.409, 0.917], ["Hf", 0.2158, 0.2275, 0.8062], ["O", 0.4541, 0.7029, 0.8394], ["Sm", 0.9838, 0.3509, 0.677], ["Sm", 0.8772, 0.44, 0.8664], ["Sm", 0.4807, 0.3287, 0.742], ["O", 0.3352, 0.1554, 0.6488], ["O", 0.8212, 0.6583, 0.9632], ["O", 0.7409, 0.6458, 0.7025], ["Hf", 0.4131, 0.0889, 0.8088], ["Hf", 0.7032, 0.4793, 0.6764], ["O", 0.4931, 0.9971, 0.6504], ["O", 0.0125, 0.0207, 0.651], ["O", 0.8672, 0.2332, 0.8553]]}, "definitions": "The barrier for holes is the channel's valence edge less the insulator's, and that for electrons is the insulator's conduction edge less the channel's. By our own rule, the glass's valence edge passes over one filled level for every 20 anions, which in oxides usually puts it 0.2 to 0.7 eV under the highest, and with nitrogen can put it further. Its conduction edge passes over up to as many empty levels that are spread over fewer than ten atoms.", "run_times": ["r²SCAN and HSE06 on the channel's crystal in our DFT code (8 atoms): 8 s on 16 vCPUs (Intel Xeon).", "melt, quench and vibrations of the glass with PET-MAD, 6 runs (100 atoms): 1,851 to 1,987 s each on 4 vCPUs (AMD EPYC).", "r²SCAN relaxation of the glass in our DFT code, 6 runs (100 atoms): 214 to 897 s each on 16 vCPUs (Intel Xeon).", "levels of the glass in our DFT code, once with HSE06 and twice with dielectric-dependent PBE0, 6 runs (100 atoms): 527 to 789 s each on 16 vCPUs (Intel Xeon).", "melt and quench of the insulator on the channel with PET-MAD, 10 runs (269 atoms): 707 to 1,552 s each on 16 vCPUs (AMD EPYC, Intel Xeon).", "r²SCAN relaxation of the stack in our DFT code, 10 runs (365 atoms): 234 to 683 s each on 16 vCPUs (AMD EPYC, Intel Xeon)."]}